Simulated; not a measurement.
{"formula": "FeCo", "space_group": "Pm-3m", "property": "core-level shift in X-ray photoemission", "of": {"line": "Fe 2p", "reference": "LaFePO, in space group 129"}, "method": {"name": "r²SCAN without spin–orbit coupling, with a core electron lifted to the Fermi level on one atom in a supercell of 32 atoms, and the valence electrons relaxed (ΔSCF). Our own script subtracts the reference crystal's result", "program": "VASP 6.6.1", "known_error": "Our only tests on magnets were ten lines of Fe, Co, Ni, NiO, Co₃Sn₂S₂, CuBi₂O₄ and VN (to which r²SCAN gives moments), of which divalent Cu's lay 1.5 eV below the measured one, and the others from 0.7 below to 0.4 above, while in ionic oxides without moments most lines were about 1 eV too high."}, "notes": ["A positive shift is a higher binding energy than the reference's. The initial-state part is from the level's depth in the ground state, and the screening part is positive where the hole is screened less well than in the reference. Satellites, vibrations and surfaces are left out.", "The level's depth is from the crystal's own cell, and the screening part from two runs of the supercell with the same settings, with the hole and without. There the hole's atom is a species of its own, and the others may have softer PAW files.", "The reference was calculated at its structure as relaxed in r²SCAN.", "The remaining notes are on the crystal's structure and ground state.", "r²SCAN can give a metal moments that are too large, or that the real one lacks, and can choose the wrong order."], "caution": "Some of these results are doubtful; see the notes after them.", "values": {"binding_energy_from_the_fermi_level_eV": 707.96, "binding_energy_shift_eV": 1.16, "initial_state_part_eV": 1.05, "screening_part_eV": 0.11, "counted_from": "the Fermi level", "reference_counted_from": "the Fermi level"}, "structure": {"cell": {"a": 2.838}, "sites": [["Fe", "1a", 0, 0, 0], ["Co", "1b", 0.5, 0.5, 0.5]], "relaxed_in": "r²SCAN", "starting_structure": "a measured one from the Crystallography Open Database"}, "ground_state": {"method": "r²SCAN", "program": "our DFT code", "energy_above_hull_meV_per_atom": 0, "magnetic_order": "ferromagnetic"}, "notes_on_the_results": {"notes": ["The spins were started in the crystal's ferromagnetic order. The reference, LaFePO, is calculated with no moments allowed, so any shift includes what the moments themselves do. The calculated moment on Fe, if it is real, would split the line into a multiplet. That is left out, since the level is averaged over both spins, so a spectrum's tallest peak may lie elsewhere. The hole changes its atom's valence moment from 3.1 to 1.9 μB. A real line then has satellites, and this is the energy of its best screened part."]}, "run_times": {"this_property": ["VASP, r²SCAN ground state with its core levels, 2 runs: 28 s (2 atoms, 9,826 k-points, spin-polarised) and 13 min (8 atoms, 648 k-points) on 16 vCPUs (AMD EPYC).", "VASP, r²SCAN ΔSCF core-level binding energy from a ground state and a core-hole run, 2 runs: 7.7 min (32 atoms, 4×4×4 k-mesh, spin-polarised) and 51 min (64 atoms, 3×3×3 k-mesh) on 16 vCPUs (Intel Xeon).", "Together these used 19 vCPU-hours.", "Its runs, timed or not, include those on its reference."]}}